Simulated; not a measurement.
{"property": "binding of a point defect to a dislocation", "host": "GaP", "host_structure": "zinc-blende", "dislocation": "90° Shockley partial", "burgers_vector": "1/6⟨112⟩, 2.23 Å long", "line": "⟨110⟩", "glide_plane": "{111}", "core": "Ga core", "form": "glide set, with the double-period reconstruction", "defect": "Cr in place of Ga", "series": ["Substitutes for Ga, and its vacancy, at the 90° Shockley partial (Ga core; double period) in GaP, by defect", "Cr in place of Ga at the dislocations of GaP, by dislocation"], "definition": "The defect's energy in the perfect crystal less that at its best place found at the core, each over the same cell without it, so that a positive value means attraction. The defect is defined by the atoms added and removed, and may take any shape. The main value has the Fermi level at the middle of each method's own gap, and on each side the charge that HSE06 makes stable there, among those found. The cores' own bands keep their filling.", "cell": "A periodic cell of 576 atoms, 15.4 Å long along the line, has two straight dislocations of opposite sign, joined by a ribbon of intrinsic stacking fault. Each lies 19 Å from the nearest other, and the cell was strained to cancel its mean stress, except along the line. The two cores are chemically unlike, and can carry opposite charges, which shifts each one's electrostatic potential. One dislocation takes the defect.", "method": "Plane-wave PAW DFT in our DFT code, at 0 K, with no vibrations or spin–orbit coupling. Every run has a cutoff of 330 eV (the middle of its fade, and below the program's default for many elements) and Gaussian smearing of 0.01 eV. r²SCAN relaxed the structures, at its own lattice. The values in HSE06 and a dielectric-dependent r²SCAN hybrid (10.7% exact exchange, which is 1/ε∞ in r²SCAN) are single points on those. Each supercell's energy follows our DFT code's search for lower electronic states, magnetic ones included. The reference is a perfect supercell of 576 atoms with the same length along the line. Forces are under 0.02 eV/Å, at the k-point (¼, ¼, ¼). Charged cells have Kumagai and Oba's correction, with r²SCAN's static permittivity (a mean of 11.4), and the two cells are aligned by the potential at the atoms farthest from the cores. A charge counts only where our own test finds its carriers bound to the defect, and not spread through the cell or along a core. A carrier that only a hybrid's own relaxation would trap is missed.", "search": "At the core the learned potential PET-OMat made 64 relaxations, from unlike sites and from random leaps. At each charge of the main search another learned potential relaxed 44 starts. DFT relaxed 22 structures: the lowest of those and some sites picked for their strain or bonding, and at other charges its own lowest and some with a bond opened. The perfect crystal was searched likewise, with 4 in DFT.", "known_errors": "This kind of calculation missed its small check against measurements. In Si, r²SCAN binds neutral O 44% and neutral B 90% more strongly than measured, and neutral Au 53% more weakly, though measurements average over sites. A weaker check of sites, mostly against images of nitride alloys, passed with 9 of 10: in eight cases in GaN, AlN and diamond (four from one experiment) r²SCAN puts the solute on the observed side of the core, as its size alone would, and in GaN it picks the dislocation that gathers more Al, but not the one that gathers more Mg. Binding energies in other hosts, and the charge levels, are unchecked. In 15 repeats, a cell with 1.8 times the atoms changed r²SCAN's binding by 0.025 eV (3%) on average, and by up to 0.08 eV (20%) for a charged dopant in GaAs. In 5, a longer line changed it by 0.016 eV (1%) on average. In 29 random cases, two searches from different seeds, one twice as wide and neither with exchanges of atoms, gave main values within 0.05 eV in 25. For a vacancy and an interstitial in SiC they differed by 0.6 and 0.7 eV (19 and 66%). In 6 cases the energy at some charge differed by over 0.1 eV, so the other charges and the levels are less sure. On 67 bindings in 14 semiconductors, r²SCAN in VASP differed by 0.024 eV (2%) on average, and at most by 0.18 eV (43%), for Cu in InP. That leaves out five in which VASP ended in another spin state, and those in which it gave no value. In 58 tests of r²SCAN, PBEsol and RPBE on small cells, these settings gave forces within 0.5% of those at 600 eV with the default cores.", "doubts": ["A charged defect's binding here includes the electrostatic potential of a charged line, which depends on the distance to the other core, and in a real crystal on its screening.", "Some of these results are doubtful; see the notes after them."], "charge": {"at_the_core": 1, "in_the_perfect_crystal": -1}, "binding_energy_eV": {"r²SCAN": 0.36, "HSE06": 0.52, "dielectric-dependent r²SCAN hybrid": 0.42}, "agreement": "All find attraction. They span 0.16 eV, or 37% of their mean size.", "by_charge": {"+3": {"r²SCAN at the core": "3 P + 1 Ga at 2.39–2.81 Å, 4.0 μB, but not stable while the clean core is neutral, so the core itself may hold these carriers", "r²SCAN in the perfect crystal": "not calculated"}, "+2": {"r²SCAN at the core": "4 P at 2.35–2.58 Å, 3.0 μB, but not stable while the clean core is neutral, so the core itself may hold these carriers", "r²SCAN in the perfect crystal": "not calculated"}, "+1": {"r²SCAN at the core": "3 P + 1 Ga at 2.39–2.80 Å, 4.0 μB", "r²SCAN in the perfect crystal": "4 P at 2.31–2.32 Å, 2.0 μB", "binding_eV": {"r²SCAN": 0.93, "HSE06": 1.52}}, "0": {"r²SCAN at the core": "4 P at 2.35–2.45 Å, 3.0 μB", "r²SCAN in the perfect crystal": "4 P at 2.35–2.36 Å, 3.0 μB", "binding_eV": {"r²SCAN": 0.56, "HSE06": 0.63}}, "−1": {"r²SCAN at the core": "4 P at 2.39–2.47 Å, 4.0 μB", "r²SCAN in the perfect crystal": "4 P at 2.37–2.38 Å, 4.0 μB", "binding_eV": {"r²SCAN": 0.45, "HSE06": 0.5}}, "−2": {"r²SCAN at the core": "not calculated", "r²SCAN in the perfect crystal": "4 P at 2.38 Å, 5.0 μB"}}, "charge_levels": {"about": "Transitions between the charges that count, in eV above the perfect crystal's valence edge, so with no shallow, hydrogen-like ones. HSE06 has only the charges that r²SCAN makes stable, or nearly so, in or near its gap, at the core or in the crystal. The core's are given only within the window in which the clean core stays neutral, as judged by the clean array's bands and by opening a bond to trap two carriers.", "r²SCAN": {"crystal's_gap": 1.85, "in_the_perfect_crystal": {"+1/0": 0.34, "0/−1": 0.94, "−1/−2": 1.6}, "window": [0.45, 1.27], "at_the_core": {"+1/0": 0.71, "0/−1": 1.05}, "binding_eV_with_the_Fermi_level_at_the_window's_ends": [0.82, 0.45]}, "HSE06": {"crystal's_gap": 2.23, "in_the_perfect_crystal": {"+1/0": 0.27, "0/−1": 0.97, "−1/−2": 1.95}, "window": [0.75, 1.72], "at_the_core": {"+1/−1": 1.13}, "binding_eV_with_the_Fermi_level_at_the_window's_ends": [1.04, 0.5]}}, "by_place": {"about": "r²SCAN's binding at each unlike place that it relaxed, with the charge 0 there and in the perfect crystal.", "columns": ["x from the core's middle (Å)", "y", "the clean site's volume (% over the crystal's)", "nearest atoms", "binding (eV)"], "rows": [[-0.2, -2.4, 7.1, "4 P at 2.35–2.45 Å", 0.56], [0.0, -2.4, 5.9, "4 P at 2.34–2.50 Å", 0.55], [-2.8, 0.7, -2.7, "4 P at 2.32–2.38 Å", 0.45], [-0.5, 0.6, 1.6, "3 P + 1 Ga at 2.30–2.60 Å", 0.38], [2.4, 0.6, 5.8, "4 P + 1 Ga at 2.44–2.98 Å, with 5 μB, for 3 in the crystal", 0.26], [-1.1, 3.7, -4.9, "4 P at 2.31–2.35 Å", 0.24], [2.2, 3.7, -5.1, "4 P at 2.31–2.34 Å", 0.08], [8.8, -8.8, 0.0, "4 P at 2.35–2.36 Å", 0.05, "between the dislocations"]]}, "structures_in_r²SCAN": {"about": "Of the main states. Atoms are given in Å from the guest, with z along the line, and at the core y normal to {111}. The crystal's nearest neighbours are 2.36 Å apart. A Löwdin charge depends on its basis, and suits only a comparison of the two places.", "clean_core": {"period_ang": 7.71, "in_7.71_ang_of_line": {"rings_of_3_4_5_or_7_atoms": {"5": 4, "7": 8}, "atoms_without_their_four_usual_neighbours": {"Ga bonded to 1 Ga and 3 P": 4}}, "shortest_and_longest_bonds_ang": {"Ga–P": [2.31, 2.51], "Ga–Ga": [2.46, 2.46]}, "least_and_greatest_bond_angle_deg": [93, 137]}, "at_the_core": {"ang_from_the_core's_middle": 2.5, "side": "the extra half-plane's (compressed)", "clean_site's_Voronoi_volume_percent_over_the_crystal's": 5.8, "clean_site's_neighbours": {"Ga": 1, "P": 3}, "electron's_potential_energy_at_the_clean_site_over_the_far_atoms'_eV": 0.83, "nearest_atoms": "3 P + 1 Ga at 2.39–2.80 Å", "ang_off_its_site": 0.42, "host_atoms_that_moved_over_0.3_bonds": 0, "Lowdin_charge_e": 0.9, "moment_added_to_the_cell_muB": 4.0, "guest's_Hirshfeld_moment_muB": 3.51, "charge_correction_eV": 0.07, "atoms": ["Cr 0.00 0.00 0.00", "P 0.66 2.29 0.00", "P 1.34 -0.74 1.84", "P 1.35 -0.77 -1.85", "Ga -2.21 0.23 1.71", "P -2.90 -0.76 -0.30", "Ga -0.33 3.11 -1.97", "Ga -0.34 3.20 1.91", "Ga 1.02 -3.12 1.87", "Ga 1.04 -3.12 -1.93", "Ga 0.47 -0.04 3.89", "Ga 0.51 -0.08 -3.90", "Ga -3.07 0.19 -2.61", "P -2.57 2.50 1.88", "P -2.55 2.42 -2.04", "Ga -2.59 -3.13 -0.08", "Ga 3.63 -0.04 1.88", "Ga 3.63 -0.05 -1.93", "P -1.75 -0.84 3.71", "Ga 2.87 3.09 -0.02"]}, "in_the_perfect_crystal": {"nearest_atoms": "4 P at 2.37–2.38 Å", "ang_off_its_site": 0.07, "host_atoms_that_moved_over_0.3_bonds": 0, "Lowdin_charge_e": 0.86, "moment_added_to_the_cell_muB": 4.0, "guest's_Hirshfeld_moment_muB": 3.41, "charge_correction_eV": 0.06, "atoms": ["Cr 0.00 0.00 0.00", "P 1.12 -0.79 -1.93", "P 0.05 2.38 -0.10", "P 1.20 -0.85 1.88", "P -2.23 -0.84 -0.10", "Ga -1.06 3.12 1.83", "Ga 0.06 -0.05 3.77", "Ga -3.30 -0.04 1.83", "Ga -2.22 -3.17 -0.06", "Ga 2.25 3.15 -0.06", "Ga 3.37 -0.04 1.90", "Ga -3.33 -0.04 -1.98", "Ga 1.14 -3.14 -1.97", "Ga 1.16 -3.17 1.90", "Ga 0.04 -0.03 -3.88", "Ga -1.08 3.15 -1.98", "Ga 3.34 -0.03 -1.97"]}}, "notes_on_the_results": {"doubts": ["Our DFT code warned of reoriented_spins in r²SCAN."]}, "run_times": ["r²SCAN relaxation of the host alone in the dipole's cell, with a search for lower electronic states, in our DFT code (576 atoms): 44 s on one H200.", "a search of a defect's sites and shapes, with the learned potential PET-OMat, 2 runs (576 atoms): 117 to 264 s each on 16 vCPUs (AMD EPYC 9755, Intel Xeon).", "r²SCAN relaxation of the defect in the dipole's cell, with a search for lower electronic states, in our DFT code, 22 runs (576 atoms): 83 to 306 s each on one H100.", "relaxations with a learned potential, and not DFT, 9 runs (576 atoms): 4 to 10 s each on one shared H100.", "r²SCAN relaxation of the host after the guest has left, in the dipole's cell, with a search for lower electronic states, in our DFT code, 2 runs (576 atoms): 67 to 71 s each on one H100.", "HSE06 single point of the defect in the dipole's cell, with a search for lower electronic states, in our DFT code, 5 runs (576 atoms): 260 to 328 s each on one H100.", "HSE06 single point of the host alone in the dipole's cell, with a search for lower electronic states, in our DFT code (576 atoms): 79 s on one H200.", "r²SCAN relaxation of carriers that the clean core traps, in the dipole's cell, with a search for lower electronic states, in our DFT code, 2 runs (576 atoms): 54 to 75 s each on one H200.", "HSE06 single point of carriers that the clean core traps, in the dipole's cell, with a search for lower electronic states, in our DFT code (576 atoms): 81 s on one H200.", "dielectric-dependent r²SCAN hybrid single point of the defect in the dipole's cell, with a search for lower electronic states, in our DFT code (576 atoms): 318 s on one H100.", "dielectric-dependent r²SCAN hybrid single point of the host alone in the dipole's cell, with a search for lower electronic states, in our DFT code (576 atoms): 105 s on one H200.", "r²SCAN relaxation of the host alone in the perfect supercell, with a search for lower electronic states, in our DFT code (576 atoms): 35 s on one H200.", "r²SCAN relaxation of the defect in the perfect supercell, with a search for lower electronic states, in our DFT code, 4 runs (576 atoms): 72 to 175 s each on one H100.", "HSE06 single point of the defect in the perfect supercell, with a search for lower electronic states, in our DFT code, 4 runs (576 atoms): 129 to 515 s each on one H100.", "HSE06 single point of the host alone in the perfect supercell, with a search for lower electronic states, in our DFT code (576 atoms): 79 s on one H200.", "dielectric-dependent r²SCAN hybrid single point of the defect in the perfect supercell, with a search for lower electronic states, in our DFT code (576 atoms): 439 s on one H100.", "dielectric-dependent r²SCAN hybrid single point of the host alone in the perfect supercell, with a search for lower electronic states, in our DFT code (576 atoms): 112 s on one H200."]}